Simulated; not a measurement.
{"formula": "BiSnSe2I", "space_group": "P2_1/m", "property": "orbital make-up of the electronic states", "method": {"name": "r²SCAN+rVV10, with Löwdin's projections of the states", "program": "our DFT code", "known_error": "In our tests on 61 crystals, our DFT code and VASP agreed within 0.05 eV on a centre and 1 point on a share nine times in ten, but another choice of orbitals often changes a share by 10 to 60% of itself, and typically moves a centre by 0.1 eV, or by 0.3 for an early metal's d and 0.7 for a metal's p."}, "notes": ["Our DFT code projects the states on free atoms' orbitals, made orthogonal by Löwdin's method, and our own script averages over energy, so counts and shares are approximate.", "A shell's centre is the mean energy of the middle 80% of its filled states, over all its element's atoms, and its marks are the means around their 10% and 90% points. Its count includes its share of the bonds, so a formally empty shell has one too.", "Energies are from the valence-band top, and states are counted down to −17 eV. A shell may have gaps between its marks, so its centre is a mean and needn't be a level. Weight in a distant band can pull a mark far out, and the centre too.", "The shares of the highest filled and the lowest empty state are means over any states that are degenerate with them. Those within 0.3 eV can differ, since a flatter band nearby can outweigh that state.", "The rest of the states lies in shells that aren't named, such as most elements' outer s, or in no orbital, as between the atoms.", "These states are calculated without spin–orbit coupling, which would split Bi 6p, I 5p, Se 4p and Sn 5p.", "The remaining notes are on the crystal's structure and ground state.", "Without spin–orbit coupling, the gap in r²SCAN+rVV10 of a compound of Pb, Bi or Po can be far wider than the real one, as it is in PbTe and Bi₂Te₃.", "With spin–orbit coupling a gap in r²SCAN+rVV10 is usually too narrow, so it needn't be nearer the real one than the gap without."], "caution": "The crystal's structure or ground state is in some doubt; see the notes after the results.", "structure": {"cell": {"a": 9.086, "b": 4.126, "c": 10.384, "beta": 105.73}, "sites": [["Bi", "2e", 0.0556, 0.25, 0.1749], ["Sn", "2e", 0.5236, 0.25, 0.6881], ["Se", "2e", 0.3316, 0.25, 0.4057], ["Se", "2e", 0.796, 0.25, 0.937], ["I", "2e", 0.1037, 0.25, 0.6803]], "relaxed_in": "r²SCAN+rVV10", "starting_structure": "a calculated one from the Alexandria database"}, "values": {"filled_shells": {"Bi 6s": {"electrons_per_atom": 2.0, "centre_eV": -10.23, "lower_mark_eV": -13.5, "upper_mark_eV": -3.6}, "Bi 6p": {"electrons_per_atom": 2.3, "centre_eV": null, "lower_mark_eV": null, "upper_mark_eV": -2.0}, "Sn 5s": {"electrons_per_atom": 1.9, "centre_eV": -5.48, "lower_mark_eV": -8.3, "upper_mark_eV": -0.6}, "Sn 5p": {"electrons_per_atom": 1.7, "centre_eV": null, "lower_mark_eV": null, "upper_mark_eV": -0.7}, "Se 4p": {"electrons_per_atom": 4.5, "centre_eV": -2.24, "lower_mark_eV": null, "upper_mark_eV": -0.6}, "I 5p": {"electrons_per_atom": 5.3, "centre_eV": -1.76, "lower_mark_eV": -3.6, "upper_mark_eV": -0.6}}, "shares_within_0.3_eV_of_the_valence_band_top_percent": {"Se 4p": 53, "I 5p": 18, "Sn 5s": 13, "Sn 5p": 10, "Bi 6s": 4, "Bi 6p": 1, "the rest": 2}, "shares_within_0.3_eV_of_the_conduction_band_bottom_percent": {"Sn 5p": 41, "Bi 6p": 36, "Se 4p": 6, "I 5p": 2, "the rest": 14}, "shares_of_the_highest_filled_state_percent": {"Se 4p": 55, "Sn 5s": 20, "I 5p": 12, "Sn 5p": 10, "the rest": 2}, "shares_of_the_lowest_empty_state_percent": {"Sn 5p": 42, "Bi 6p": 36, "Se 4p": 3, "I 5p": 2, "the rest": 17}}, "ground_state": {"method": "r²SCAN+rVV10", "program": "our DFT code", "energy_above_hull_meV_per_atom": 89, "magnetic_order": "none"}, "notes_on_the_results": {"notes": ["Part of Bi 6p lies far down, among the s bands, which pull its lower mark down to −10.9 eV, and can pull its centre too, which comes out at −3.93 eV, so neither is given as a value.", "Part of Sn 5p lies far down, among the s bands, which pull its lower mark down to −11.2 eV, and can pull its centre too, which comes out at −3.13 eV, so neither is given as a value.", "Part of Se 4p lies far down, among the s bands, which pull its lower mark down to −5.2 eV, so that isn't given as a value.", "The remaining notes are on the crystal's structure and ground state.", "The crystal's relaxation moved far from the starting structure."]}, "run_times": {"this_property": ["Our DFT code, r²SCAN+rVV10 single point with density of states (10 atoms, 54 k-points, 588-point k-mesh for the density of states): 19 s on 16 vCPUs (AMD EPYC)."]}}